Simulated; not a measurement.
{"formula": "Ra2ZnBi2", "space_group": "Ibam", "property": "effective masses", "method": {"name": "r²SCAN+rVV10 without spin–orbit coupling or phonons, as the bare bands' conductivity masses, averaged over each edge's carriers at 300 K", "program": "The DFT code and BoltzTraP2 26.3.1", "known_error": "In our tests on two lead chalcogenides, of whose gaps spin–orbit coupling takes much, masses without it were about four times the measured ones or more."}, "notes": ["A carrier's mass is the harmonic mean over directions.", "The distance to the next band is the least at one k-point, among the states within 0.1 eV of the edge.", "Coordinates of k are in the reciprocal axes of the conventional cell.", "The remaining notes are on the crystal's structure and ground state.", "Nearly all the compounds of Ra from which the hull is built are copies of like elements' compounds, so a missing competing phase is likelier than usual.", "The ground state's two gaps alone don't show whether spin–orbit coupling has inverted the bands.", "Without spin–orbit coupling, the gap in r²SCAN+rVV10 of a compound of Pb, Bi or Po can be far wider than the real one, as it is in PbTe and Bi₂Te₃.", "With spin–orbit coupling a gap in r²SCAN+rVV10 is usually too narrow, unless the bands are inverted, so it needn't be nearer the real one than the gap without."], "caution": "Some of these results are doubtful; see the notes after them.", "structure": {"cell": {"a": 7.483, "b": 14.729, "c": 7.229}, "sites": [["Ra", "8j", 0.2036, 0.3637, 0], ["Zn", "4a", 0, 0, 0.25], ["Bi", "8j", 0.2026, 0.1101, 0]], "relaxed_in": "r²SCAN+rVV10", "starting_structure": "a guess, made by putting other elements into another crystal's structure, with its cell estimated from like compounds, by learned potentials and a fit to DFT's volumes"}, "values": {"electron_mass_mₑ": 0.61, "electron_masses_by_direction_mₑ": {"along c": 0.4, "along a": 0.75, "along b": 0.94}, "electron_density_of_states_mass_mₑ": 1.1, "effective_density_of_conduction_states_at_300_K_per_cm3": 3e+19, "conduction_bottom_at": "near k = (0, 1, 0.27)", "distance_to_the_next_conduction_band_eV": 0.19, "hole_mass_mₑ": 0.6, "hole_masses_by_direction_mₑ": {"along a": 0.5, "along c": 0.55, "along b": 0.89}, "hole_density_of_states_mass_mₑ": 1.9, "effective_density_of_valence_states_at_300_K_per_cm3": 6.6e+19, "valence_top_at": "near k = (0, 0, 0.14)", "distance_to_the_next_valence_band_eV": 0.0}, "ground_state": {"method": "r²SCAN+rVV10", "program": "dft", "energy_above_hull_meV_per_atom": 0, "magnetic_order": "none"}, "notes_on_the_results": {"notes": ["Spin–orbit coupling, which is left out, takes much of HSE06's gap, so the real masses may be far from these, and even several times lighter.", "The valence band comes within 0.02 eV of its top at Γ too.", "HSE06 puts the conduction bottom at Γ, so the electrons' masses may differ from these.", "HSE06 puts the valence top at Γ, so the holes' masses may differ from these.", "Spin–orbit coupling may invert these bands, which would make these masses false."]}, "run_times": {"this_property": ["r²SCAN+rVV10 single point with band energies, 6 runs (10 atoms, 72 k-points): from 26 s (bands at 177 k-points) to 1.8 min (bands at 320 k-points) on 16 vCPUs, summing to 5.7 min.", "r²SCAN+rVV10 single point with band energies (10 atoms, 72 k-points, bands at 2 k-points): 1.7 min on 4 vCPUs (Intel Xeon).", "BoltzTraP2, band interpolation and Boltzmann transport (10 atoms, 5 bands, 675 irreducible k-points): 12 s on 4 vCPUs (AMD EPYC).", "Together these used 99 vCPU-minutes."]}}